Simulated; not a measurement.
{"formula": "SrMnO(BO3)", "space_group": "Pnma", "property": "relaxed structure and formation energy", "method": {"name": "r²SCAN+U (U = 1.7 eV on Mn)", "program": "dft", "known_error": "On oxides and halides with a U in our tests, it missed measured formation enthalpies by 0.03 eV per atom and volumes by 1% on average. Its competing phases and elements may have used any of our builds. Put on one zero, their energies agreed within 0.13 meV per atom in nine of ten, but about one magnetic run in fifty ended in another state."}, "notes": ["A learned potential took the relaxation's first steps, and DFT finished it. No distortion of lower symmetry was looked for, except any that an order of spins or orbitals brings, so the crystal may be unstable against one.", "The hull is built from a list of measured and predicted phases of these elements, in the same method. Most of those were relaxed by a learned potential and then loosely by DFT, which in a few left the potential's cell as it was.", "The energies of the metals with a U, and of O₂, F₂ and Cl₂, each have a shift that is fitted to measured formation enthalpies.", "A label such as O1 counts that element's sites, in the structure's order.", "The formation energy is relative to fcc Sr (ferromagnetic in r²SCAN, unlike the real metal; the moments lower that metal by about 8 meV per Sr atom), Mn's fitted energy, α-rhombohedral B and O₂'s fitted energy.", "Our list of phases has no other structure of this formula, so none was compared.", "In our tests on oxides, the gap in r²SCAN with a U missed measured ones by 0.5 eV on average, and was about as often too wide as too narrow.", "r²SCAN+U can choose the wrong magnetic order, or give one to a crystal that really has none."], "caution": "Some of these results are doubtful; see the notes after them.", "structure": {"cell": {"a": 6.152, "b": 5.986, "c": 8.987}, "sites": [["Sr", "4c", 0.0143, 0.25, 0.3521], ["Mn", "4a", 0, 0, 0], ["B", "4c", 0.1936, 0.25, 0.7427], ["O", "4c", 0.1259, 0.25, 0.0889], ["O", "4c", 0.2323, 0.25, 0.5915], ["O", "8d", 0.1725, 0.0478, 0.8168]], "relaxed_in": "r²SCAN+U (U = 1.7 eV on Mn)", "before_relaxation": {"source": "a calculated one from the Open Quantum Materials Database", "space_group": "Pnma", "cell": {"a": 6.109, "b": 5.983, "c": 8.984}, "sites": [["Sr", "4c", 0.0149, 0.25, 0.3532], ["Mn", "4a", 0, 0, 0], ["B", "4c", 0.1969, 0.25, 0.7421], ["O", "4c", 0.1287, 0.25, 0.0907], ["O", "4c", 0.234, 0.25, 0.59], ["O", "8d", 0.177, 0.0471, 0.8164]]}}, "values": {"formation_energy_eV_per_atom": -2.745, "energy_above_hull_meV_per_atom": 0, "band_gap_eV": 2.06, "gap_is_direct": false, "least_direct_gap_eV": 2.08, "density_g_per_cm3": 4.36, "volume_Å3_per_atom": 11.82, "magnetic_order": "ferromagnetic", "kind_of_order_is_decided_in_this_method": false, "net_moment_μB_per_formula_unit": 4.0, "dimensions_of_bonding": 3, "is_polar": false, "nearest_neighbours_Å": {"B–O": 1.38, "Mn–O": 1.86, "Sr–O": 2.45}, "neighbours": {"Sr": "7 O at 2.45 to 2.64 Å [2 more O at 3.39 Å]", "Mn": "6 O (2 at 1.86, 2 at 1.98 and 2 at 2.37 Å) [MnO₆ octahedron, uneven bonds, angles 86 to 94°]", "B": "3 O (1 at 1.38 and 2 at 1.39 Å)", "O1": "2 Mn at 1.86 Å (107° apart) and 2 Sr at 2.45 and 2.46 Å", "O2": "1 B at 1.38 Å, 2 Mn at 2.37 Å and 1 Sr at 2.54 Å", "O3": "1 B at 1.39 Å, 1 Mn at 1.98 Å (B–O–Mn 125°) and 2 Sr at 2.61 and 2.64 Å"}, "shortest_distances_of_other_pairs_Å": {"Mn–Mn": 2.99, "Sr–Mn": 3.5, "Sr–Sr": 3.58}, "lowest_mixture_of_other_formulas": [{"formula": "Sr3(BO3)2", "space_group": "R-3c", "share_of_atoms": 0.314, "formation_energy_eV_per_atom": -3.178, "structure_is_from": "the Materials Project"}, {"formula": "SrB2O4", "space_group": "P2_1/c", "share_of_atoms": 0.3, "formation_energy_eV_per_atom": -3.008, "structure_is_by_analogy": true}, {"formula": "SrMn7O12", "space_group": "Im-3", "share_of_atoms": 0.286, "formation_energy_eV_per_atom": -2.163, "structure_is_from": "the Materials Project"}, {"formula": "Mn3O4", "space_group": "I4_1/amd", "share_of_atoms": 0.1, "formation_energy_eV_per_atom": -2.061}], "energy_above_that_mixture_meV_per_atom": -20}, "notes_on_the_results": {"notes": ["Through its 7 O, Sr shares faces with 2 Sr, edges with 4 Mn, and corners with 2 Mn and 5 B. Through its 6 O, Mn shares edges with 4 Sr and 2 Mn, and corners with 2 Sr and 4 B. Through its 3 O, B shares corners with 5 Sr and 4 Mn.", "The SrB₂O₄ in the mixture lies 7 meV per atom below a measured form, which is in space group Pbcn (COD 2004652).", "The relaxed crystal is itself among the listed phases, one from OQMD.", "The magnetic order is undecided, since the lowest states are too close to rank with confidence.", "The gap depends on the order: in r²SCAN+U and on the same k-points, another state, with opposed spins and no net moment, has a gap that is 0.18 eV wider.", "Occupations of the d shells' natural orbitals, out of 1 for each spin, with U = 1.7 eV on Mn: Mn, majority 1.00 × 2, 0.99, 0.98, 0.47 and minority 0.26, 0.12, 0.10, 0.07, 0.04.", "The electrons with a U may settle in several states, and this is the lowest that a search found in this cell.", "The band gap is indirect, from Γ to the zone-boundary point k = (0, 0.5, 0.5). Both edges of the gap belong to the majority spin. The least direct gap within one spin lies at Γ. Here k is in the reciprocal axes of the conventional cell."]}, "run_times": {"relaxation_and_ground_state": ["The learned potential PET-OMat, first guess at the structure, which DFT may not use (28 atoms): 11 s on 4 vCPUs (AMD EPYC).", "r²SCAN+U single point, 7 runs (28 atoms, spin-polarised): from 16 s (24 k-points, light settings) to 27 s (36 k-points) on 4 vCPUs (AMD EPYC), summing to 2.5 min.", "r²SCAN+U single point, 16 runs (spin-polarised): from 7 s (28 atoms, 36 k-points, light settings) to 90 s (56 atoms, 60 k-points) on 16 vCPUs (AMD EPYC), summing to 6.3 min.", "r²SCAN+U search for the lowest filling of the orbitals, 2 runs (28 atoms, 8 k-points, spin-polarised, light settings): 18 to 19 s each on 4 vCPUs (AMD EPYC).", "r²SCAN+U relaxation (28 atoms, 36 k-points, spin-polarised, 6 steps): 19 s on 16 vCPUs (AMD EPYC).", "r²SCAN+U single point with band energies, 3 runs (28 atoms, 120 k-points, spin-polarised): from 18 s (bands at 15 k-points) to 44 s (bands at 67 k-points) on 16 vCPUs (AMD EPYC), summing to 82 s.", "Together these used 2.4 vCPU-hours."]}}